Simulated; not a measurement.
{"material": "amorphous Y₂O₃", "defect": "Cr in place of Y", "method": "These results are calculated by density functional theory, in the hybrid HSE06 unless a key names another functional. The film is modelled by 6 periodic cells, with no surface, which were chosen from 12 for a low energy and a wide gap. First the learned potential PET-MAD-S 1.6 quenched them from the melt at about 600 K/ps, with springs to keep hot anions from pairing. r²SCAN then aged each by keeping whichever of over 100 local disturbances lowered it, and r²SCAN+rVV10 relaxed it to zero stress. Plain r²SCAN then relaxed its atoms once more. Each site is a random Y atom of a cell. The film only relaxes about the defect, and isn't melted or annealed with it, so an impurity that was there during growth may be bonded otherwise. Our plane-wave PAW DFT code relaxed each charge at fixed volume and spin, first in r²SCAN (500 eV) from distorted starts and from the neighbouring charges' structures, and then in HSE06 (450 eV) from the best of those, and at some sites also from the bond that two holes make in the cell with nothing added, at the k-point (¼, ¼, ¼), with Γ too for the band edges. Spin–orbit coupling and zero-point motion are left out. Charged cells have Kumagai and Oba's correction, and vertical levels that of Gake et al., both in our own code, with the film's dielectric constants from perturbation theory in r²SCAN, at Γ in one to three of its cells. A carrier that is trapped away from the defect gets a point charge of its own, even in a neutral cell. Where such a neutral has one pair and no spin, the defect's point charge is shifted by the dipole of the ions' moves. With a distant carrier the correction is rough, and can be off by more than the error stated below.", "known_error": "In our tests, mostly on vacancies, H and main-group guests in oxides and nitrides, a site's thermodynamic level in HSE06 moved by 0.05 eV in VASP at the same structures (root mean square), by 0.2 in a cell four times as large, and by 0.2 with 60% more starts, which moved a mean of six sites by 0.1. Most hardly moved, and a few by 1 eV or more. Those starts moved HSE06's vertical levels by 0.4 eV, and formation energies in both HSE06 and r²SCAN by 0.2, apart from two sites in Si₃N₄. Where we compared them, HSE06's gaps of such cells lay from about 1.5 eV under measured ones (SiO₂ and AlN) to about 1 over (Nb₂O₅), so whether a level near an edge is in a real film's gap isn't settled.", "check_against_measurements": "In HSE06, eleven vertical levels in amorphous oxides were 0.9 eV from measured absorption, photoemission and detrapping energies (root mean square), which misses our bar of 0.6, though an absorption also has the attraction that these leave out. The error in a change was 1.2 eV, against 2.1 for predicting none. HSE06's thermodynamic levels in two silicate glasses failed against redox potentials in melts: under 80% of pairs were in order, and changes were worse than predicting none. A melt compensates each charge and these cells don't, and the errors follow the defect's charge, by about 1 eV for each unit.", "definitions": "A level is the Fermi level at which two relaxed charges are equal in energy, whatever barrier lies between them. A vertical level keeps the atoms of its first charge, and has no attraction between electron and hole. Each method's edges are its own highest filled and lowest empty levels of the same cell with nothing added. They can be tail states, and they and the film's own traps can lie on the miscoordinated atoms that a fast quench leaves. U is the level at which a charge gains an electron less that at which it loses one. It is given only at sites where every carrier is on or beside the defect, and the spin on the Cr changes in both steps with no bond between anions made or broken, so its mean needn't be the difference of the mean levels. A carrier counts as spread if under about half of it lies in a sphere of 15 atoms' volume. So small a cell can't hold a shallow, hydrogen-like state. A state with no unpaired electron is spin-restricted. Each method has its own state of each charge, which is the lowest that it found before any correction, except that one with a spread carrier has to be 0.7 eV lower to count, and one with a carrier trapped elsewhere 0.5 eV. Charges that weren't tried can be lower, as the film itself can trap further carriers. A bond is any contact within 0.45 Å of the covalent radii's sum that no third atom bridges at over 80°. But two cations, or two anions, that have two N or O neighbours in common count as bonded only if they share a filled orbital near the gap. Formation energies have the Fermi level at the method's own valence edge, and exchange atoms with bcc Cr and hcp Y. They leave out what the glass itself gained, where undoing the defect shows a gain. If the Cr held all the change, its formal valence would be the charge plus 3. An atom's spin or share is that in its Voronoi cell. Where a state lists contacts between the film's cations, two that have an N or O neighbour in common appear only if they share a filled orbital near the gap. A real bond can be missing from that list.", "charges_tried": ["+3", "+2", "+1", "0", "−1"], "site": "6 of 6", "place_angstrom": [4.12, 8.07, 4.18], "bonds_of_the_Y_that_was_there_in_r2scan": "O at 2.20, O at 2.25, O at 2.25, O at 2.28, O at 2.50, O at 2.52, O at 2.78 Å", "the_host_cells_atoms_by_number_of_bonds_in_r2scan": {"O": {"3": 6, "4": 49, "5": 8}, "Y": {"5": 8, "6": 24, "7": 10}}, "structure_before_relaxing_made_from_the_r2scan_host": {"lattice_angstrom": [[11.605, -0.215, 0.183], [-0.215, 11.305, 0.391], [0.176, 0.379, 11.772]], "positions_angstrom": {"O1": [-0.41, 0.93, 12.12], "O2": [6.47, 3.55, 2.12], "O3": [4.42, 1.13, 8.62], "O4": [11.68, 0.71, 3.46], "O5": [8.88, 2.9, -0.3], "O6": [1.23, 11.81, 10.19], "O7": [3.0, 3.74, 3.3], "O8": [2.15, 9.4, 5.01], "O9": [9.16, 2.16, 5.66], "O10": [8.47, 10.74, 4.76], "O11": [7.64, 7.24, 1.96], "O12": [4.98, 7.55, 0.39], "O13": [8.04, 4.28, 8.83], "O14": [4.86, 3.92, 7.53], "O15": [8.66, 6.51, 5.47], "O16": [3.49, 5.86, 12.77], "O17": [0.85, 2.41, 6.83], "O18": [4.83, 4.09, 11.11], "O19": [11.3, 9.47, 8.98], "O20": [5.01, 6.1, 3.46], "O21": [5.11, 1.3, 1.24], "O22": [7.23, 9.46, 10.69], "O23": [4.6, -0.33, 10.94], "O24": [2.34, 4.78, 6.67], "O25": [6.36, 1.34, 4.34], "O26": [8.98, 1.95, 2.37], "O27": [11.36, -3.45, 5.2], "O28": [9.47, 0.13, 8.79], "O29": [1.27, 5.85, 9.19], "O30": [10.18, 9.02, 3.08], "O31": [7.47, 10.83, 1.96], "O32": [4.38, 6.94, 6.11], "O33": [2.37, 1.24, 0.44], "O34": [9.74, 6.92, 9.36], "O35": [5.02, 9.41, 8.68], "O36": [10.98, -0.19, 6.25], "O37": [11.0, 2.53, 9.35], "O38": [3.23, 0.76, 3.18], "O39": [2.44, 7.26, 3.02], "O40": [6.64, 6.77, 8.23], "O41": [6.85, 1.7, 10.5], "O42": [1.17, 6.44, 0.11], "O43": [11.4, 6.46, 3.01], "O44": [8.24, 9.14, 7.31], "O45": [4.02, 2.17, 5.59], "O46": [4.13, 6.34, 9.62], "O47": [10.5, 8.8, 11.59], "O48": [11.62, 3.65, 3.72], "O49": [10.12, 5.8, 12.34], "O50": [1.66, 9.56, 1.69], "O51": [8.98, 4.79, 3.36], "O52": [2.45, 3.23, 9.67], "O53": [2.2, -0.04, 7.03], "O54": [4.93, 9.97, 5.59], "O55": [4.92, 9.47, 2.63], "O56": [7.24, 1.13, 7.72], "O57": [1.97, 8.42, 8.15], "O58": [10.48, 4.89, 6.88], "O59": [6.31, 4.12, 5.04], "O60": [6.84, 8.33, 4.67], "O61": [0.95, 3.95, 12.55], "O62": [1.82, 8.77, -0.97], "O63": [6.85, 6.02, 11.0], "Y64": [6.01, 2.39, 6.48], "Y65": [12.11, 10.28, 11.99], "Y66": [0.63, 9.45, 6.77], "Y67": [9.24, 9.2, 9.6], "Y68": [9.89, -0.1, 2.38], "Y69": [11.25, 1.9, 5.21], "Y70": [2.97, 6.59, 7.81], "Y71": [7.95, 2.93, 3.99], "Y72": [4.27, 2.02, 10.8], "Y73": [10.21, 3.65, 1.7], "Y74": [6.04, 11.23, 9.72], "Y75": [6.54, 8.94, 1.12], "Y76": [1.57, 5.32, 2.31], "Y77": [12.02, 4.1, 8.07], "Y78": [7.13, 6.16, 3.88], "Y79": [2.92, 10.37, 9.27], "Y80": [4.12, 4.8, 5.22], "Y81": [8.73, 6.05, 7.61], "Y82": [3.48, 10.9, 1.71], "Y83": [4.79, 2.4, 3.14], "Y84": [0.05, 0.7, 8.11], "Y85": [0.46, 7.74, 9.99], "Y86": [3.21, 11.25, 5.59], "Y87": [0.73, 8.62, 3.51], "Y88": [3.0, 2.51, 7.56], "Y89": [2.8, 7.74, 0.74], "Y90": [7.24, 1.73, 0.84], "Y91": [6.44, 10.56, 4.01], "Y92": [8.85, 5.36, 10.76], "Y93": [1.61, 2.08, 2.36], "Y94": [0.57, 1.98, -0.86], "Y95": [9.12, 8.68, 5.16], "Y96": [5.59, 5.66, 12.82], "Y97": [9.82, 7.26, 1.63], "Y98": [5.84, 4.81, 9.26], "Y99": [2.65, 5.15, 10.88], "Y100": [10.55, 5.49, 4.78], "Y101": [6.04, 8.44, 6.84], "Y102": [8.75, 2.23, 9.43], "Y103": [8.59, 11.41, 6.92], "Y104": [5.78, 7.83, 10.08], "Cr105": [4.12, 8.07, 4.18]}}, "gap_in_hse06_ev": 5.1, "gap_in_r2scan_ev": 4.08, "levels": [{"charges": "+3/+2", "above_valence_edge_in_hse06_ev": 1.68, "below_conduction_edge_in_hse06_ev": 3.42, "above_valence_edge_in_r2scan_ev": -0.04, "notes_on_hse06": ["Here a carrier lies mainly on the film's atoms beyond the defect's first neighbours at charge +3, in a trap that the film has anyway or that the defect made."]}, {"charges": "+2/+1", "above_valence_edge_in_hse06_ev": 0.73, "below_conduction_edge_in_hse06_ev": 4.37, "above_valence_edge_in_r2scan_ev": 0.34}, {"charges": "+1/0", "above_valence_edge_in_hse06_ev": 1.68, "below_conduction_edge_in_hse06_ev": 3.42, "above_valence_edge_in_r2scan_ev": 1.26}, {"charges": "0/−1", "above_valence_edge_in_hse06_ev": 3.28, "below_conduction_edge_in_hse06_ev": 1.83, "above_valence_edge_in_r2scan_ev": 2.84}, {"charges": "+3/+1", "above_valence_edge_in_hse06_ev": 1.2, "below_conduction_edge_in_hse06_ev": 3.9, "above_valence_edge_in_r2scan_ev": 0.15, "notes_on_hse06": ["Here a carrier lies mainly on the film's atoms beyond the defect's first neighbours at charge +3, in a trap that the film has anyway or that the defect made."]}], "vertical_levels": [{"from_charge": "+2", "to_charge": "+1", "above_valence_edge_in_hse06_ev": 2.01, "below_conduction_edge_in_hse06_ev": 3.09}, {"from_charge": "+1", "to_charge": "0", "above_valence_edge_in_hse06_ev": 3.34, "below_conduction_edge_in_hse06_ev": 1.77}, {"from_charge": "0", "to_charge": "+1", "above_valence_edge_in_hse06_ev": 0.15, "below_conduction_edge_in_hse06_ev": 4.95}, {"from_charge": "0", "to_charge": "−1", "above_valence_edge_in_hse06_ev": 4.86, "below_conduction_edge_in_hse06_ev": 0.25}, {"from_charge": "−1", "to_charge": "0", "above_valence_edge_in_hse06_ev": 1.54, "below_conduction_edge_in_hse06_ev": 3.56}], "u_by_charge_in_hse06_ev": {"+1": 0.95, "0": 1.6}, "states_in_hse06": [{"charge": "+3", "unpaired_electrons": 2, "carriers": "some trapped elsewhere in the film", "lowest_of_the_charges_tried_at_fermi_levels": "below 1.20 eV", "formation_energy_in_r2scan_ev": 3.16, "correction_included_in_hse06_ev": 0.5, "bonds_of_the_added_Cr": "O at 1.75, O at 1.76, O at 1.84, O at 1.88 Å", "new_bonds_between_anions": ["O7–O16 at 1.47 Å"], "atoms_with_most_spin": [{"atom": "Cr105", "spin": 1.9}], "trapped_pairs": [{"what": "two holes, in a new bond", "mainly_on": [{"atom": "O7", "from_the_added_atom_angstrom": 3.9, "bonds": "O at 1.47, Y at 2.35, Y at 2.35, Y at 2.38 Å"}, {"atom": "O16", "from_the_added_atom_angstrom": 4.3, "bonds": "O at 1.47, Y at 2.27, Y at 2.31, Y at 2.48, Y at 2.65 Å"}]}], "other_minima": [{"uncorrected_energy_over_this_in_hse06_ev": 0.93, "unpaired_electrons": 2}, {"uncorrected_energy_over_this_in_hse06_ev": 1.4, "unpaired_electrons": 0, "carriers": "on or beside the defect"}], "unpaired_electrons_tried_in_either_method": [0, 2], "starts": {"HSE06": 5, "r²SCAN": 14}, "largest_force_ev_per_angstrom": 0.015, "relaxed_positions_of_atoms_that_moved_over_0.15_angstrom": {"O3": [4.27, 0.93, 9.0], "O6": [1.11, 11.67, 10.25], "O7": [3.08, 3.92, 3.65], "O8": [1.97, 9.68, 5.02], "O11": [7.7, 7.39, 1.97], "O12": [5.1, 7.36, 0.4], "O14": [4.96, 3.78, 7.5], "O16": [3.52, 4.14, 13.99], "O18": [4.64, 4.08, 11.12], "O19": [11.17, 9.49, 8.86], "O20": [5.01, 6.19, 3.33], "O23": [4.71, -0.83, 11.42], "O24": [2.46, 4.88, 6.78], "O25": [6.52, 1.41, 4.22], "O32": [4.27, 7.15, 5.74], "O35": [4.88, 9.32, 8.75], "O38": [3.2, 0.9, 3.28], "O39": [2.64, 7.24, 3.3], "O42": [2.77, 5.92, 0.68], "O43": [11.58, 6.5, 2.9], "O46": [4.13, 6.27, 9.49], "O49": [10.3, 5.87, 12.19], "O51": [9.07, 4.91, 3.24], "O52": [2.3, 3.21, 9.57], "O54": [5.21, 10.35, 5.88], "O55": [4.71, 9.11, 2.95], "O57": [1.83, 8.52, 8.09], "O62": [1.68, 8.52, -0.91], "O63": [6.77, 5.86, 10.98], "Y64": [6.18, 2.36, 6.35], "Y66": [0.55, 9.61, 6.67], "Y70": [2.92, 6.77, 7.77], "Y71": [8.03, 3.03, 3.9], "Y72": [4.36, 1.93, 11.02], "Y76": [1.65, 5.33, 2.44], "Y79": [2.78, 10.28, 9.3], "Y80": [4.24, 4.79, 5.5], "Y82": [3.44, 10.88, 1.99], "Y85": [0.23, 7.87, 9.72], "Y88": [3.05, 2.35, 7.63], "Y89": [3.07, 8.06, 0.68], "Y96": [5.38, 5.53, 12.72], "Y99": [2.64, 5.08, 10.7], "Cr105": [4.22, 7.64, 3.94]}}, {"charge": "+2", "unpaired_electrons": 1, "carriers": "on or beside the defect", "formation_energy_in_r2scan_ev": 3.12, "correction_included_in_hse06_ev": 0.18, "bonds_of_the_added_Cr": "O at 1.68, O at 1.70, O at 1.72, O at 1.74 Å", "atoms_with_most_spin": [{"atom": "Cr105", "spin": 0.97}], "other_minima": [{"uncorrected_energy_over_this_in_hse06_ev": -0.45, "unpaired_electrons": 3, "carriers": "some trapped elsewhere in the film"}, {"uncorrected_energy_over_this_in_hse06_ev": -0.16, "unpaired_electrons": 3, "carriers": "some trapped elsewhere in the film"}], "unpaired_electrons_tried_in_either_method": [1, 3], "starts": {"HSE06": 4, "r²SCAN": 16}, "failed_starts_in_either_method": {"It passed its time limit.": 1}, "largest_force_ev_per_angstrom": 0.037, "relaxed_positions_of_atoms_that_moved_over_0.15_angstrom": {"O3": [4.32, 0.95, 8.92], "O8": [1.94, 9.64, 5.05], "O14": [4.82, 3.76, 7.51], "O20": [5.06, 6.33, 3.2], "O23": [5.0, -0.58, 11.35], "O24": [2.28, 4.91, 6.62], "O32": [4.2, 7.21, 5.54], "O33": [2.38, 1.04, 0.47], "O39": [2.65, 7.21, 3.25], "O40": [6.52, 6.72, 8.03], "O43": [11.56, 6.48, 3.01], "O50": [1.75, 9.41, 1.7], "O54": [5.21, 10.38, 5.9], "O55": [4.65, 9.05, 3.03], "O59": [6.16, 4.15, 4.89], "O63": [6.85, 5.97, 10.86], "Y72": [4.35, 1.98, 10.94], "Y75": [6.47, 8.97, 0.99], "Y80": [3.87, 4.47, 5.27], "Y88": [2.99, 2.28, 7.71], "Y96": [5.6, 5.58, 12.62], "Cr105": [4.18, 7.6, 3.87]}}, {"charge": "+1", "unpaired_electrons": 2, "carriers": "on or beside the defect", "lowest_of_the_charges_tried_at_fermi_levels": "above 1.20 eV and below 1.68 eV", "formation_energy_in_r2scan_ev": 3.46, "correction_included_in_hse06_ev": 0.01, "bonds_of_the_added_Cr": "O at 1.75, O at 1.77, O at 1.85, O at 1.86 Å", "atoms_with_most_spin": [{"atom": "Cr105", "spin": 1.88}], "unpaired_electrons_tried_in_either_method": [0, 2], "starts": {"HSE06": 2, "r²SCAN": 11}, "largest_force_ev_per_angstrom": 0.031, "relaxed_positions_of_atoms_that_moved_over_0.15_angstrom": {"O3": [4.36, 1.06, 8.78], "O8": [1.97, 9.63, 5.06], "O20": [5.07, 6.21, 3.25], "O23": [4.74, -0.42, 11.13], "O32": [4.23, 7.13, 5.63], "O39": [2.64, 7.21, 3.18], "O40": [6.56, 6.74, 8.08], "O54": [5.19, 10.34, 5.87], "O55": [4.75, 9.13, 2.91], "Y80": [3.99, 4.65, 5.21], "Y96": [5.58, 5.58, 12.66], "Cr105": [4.22, 7.62, 3.85]}}, {"charge": "0", "unpaired_electrons": 3, "carriers": "on or beside the defect", "lowest_of_the_charges_tried_at_fermi_levels": "above 1.68 eV and below 3.28 eV", "formation_energy_in_r2scan_ev": 4.71, "bonds_of_the_added_Cr": "O at 1.87, O at 2.00, O at 2.03, O at 2.05, O at 2.17 Å", "atoms_with_most_spin": [{"atom": "Cr105", "spin": 2.84}], "unpaired_electrons_tried_in_either_method": [1, 3], "starts": {"HSE06": 1, "r²SCAN": 10}, "largest_force_ev_per_angstrom": 0.042, "relaxed_positions_of_atoms_that_moved_over_0.15_angstrom": {"O8": [1.98, 9.63, 5.1], "O11": [7.78, 7.32, 2.01], "O20": [5.09, 6.07, 3.31], "O32": [4.25, 6.97, 5.82], "O39": [2.68, 7.24, 3.15], "O54": [5.14, 10.3, 5.84], "O55": [4.83, 9.27, 2.66], "O60": [6.47, 8.2, 4.58], "Y87": [0.89, 8.59, 3.58], "Cr105": [4.45, 7.72, 3.92]}}, {"charge": "−1", "unpaired_electrons": 4, "carriers": "on or beside the defect", "lowest_of_the_charges_tried_at_fermi_levels": "above 3.28 eV", "formation_energy_in_r2scan_ev": 7.55, "correction_included_in_hse06_ev": 0.16, "bonds_of_the_added_Cr": "O at 1.99, O at 2.04, O at 2.06, O at 2.33 Å", "atoms_with_most_spin": [{"atom": "Cr105", "spin": 3.71}], "unpaired_electrons_tried_in_either_method": [0, 2, 4], "starts": {"HSE06": 1, "r²SCAN": 11}, "largest_force_ev_per_angstrom": 0.013, "relaxed_positions_of_atoms_that_moved_over_0.15_angstrom": {"O8": [1.92, 9.65, 5.08], "O20": [5.08, 5.85, 3.38], "O39": [2.63, 7.26, 3.0], "O54": [5.16, 10.32, 5.88], "O60": [6.59, 8.23, 4.57], "Y87": [0.88, 8.6, 3.54], "Y101": [5.88, 8.41, 6.73], "Cr105": [4.51, 7.74, 3.63]}}]}